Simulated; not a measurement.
{"formula": "Cu4InGe", "space_group": "F-43m", "property": "Bader charges", "method": {"name": "r²SCAN, with Bader's analysis of the density", "program": "our DFT code", "known_error": "In our tests on over 100 crystals, our DFT code's and VASP's mean charges of an element differed by 0.01 e in the median, and by about 0.3 e at most, in perchlorates, where our DFT code's match a calculation with all the electrons."}, "notes": ["A Bader charge is not an oxidation state: in a salt it's usually smaller, and in an alloy it also counts how the atoms share the space.", "Our own script averages the atoms' charges, and gives any maximum of the density on a bond between two like atoms of a non-metal or metalloid to those atoms.", "Electrons between the atoms, as in an electride, count as an atom's unless the density has a maximum there."], "structure": {"cell": {"a": 6.984}, "sites": [["Cu", "16e", 0.625, 0.625, 0.625], ["In", "4a", 0, 0, 0], ["Ge", "4c", 0.25, 0.25, 0.25]], "relaxed_in": "r²SCAN", "starting_structure": "a calculated one from the Alexandria database"}, "values": {"mean_charges_e": {"Cu": -0.12, "In": 0.53, "Ge": -0.07}, "mean_basin_volumes_Å3": {"Cu": 12.6, "In": 17.0, "Ge": 17.8}}, "ground_state": {"method": "r²SCAN", "program": "our DFT code", "energy_above_hull_meV_per_atom": 115, "magnetic_order": "none"}, "run_times": {"this_property": ["Our DFT code, r²SCAN single point with Bader charges (6 atoms, 1,024 k-points): 18 s on 4 vCPUs (Intel Xeon)."]}}